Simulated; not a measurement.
{"title": "Selective deposition: binding and first reactions of Mo(CO)₆ [hexacarbonylmolybdenum] on GaN(0001), with OH on three in four of the top Ga atoms and H₂O on the rest", "notation": "A star marks what is bound to the surface. CO is carbonyl.", "series": [{"series": "Selective deposition: Mo(CO)₆ [hexacarbonylmolybdenum] on each surface", "what_changes": "the surface"}, {"series": "Selective deposition: each precursor on GaN(0001), with OH on three in four of the top Ga atoms and H₂O on the rest", "what_changes": "the precursor"}], "method": {"slab": "The slab was cut from the bulk crystal, with 4 bilayers, and H on three in four of the back's N atoms, which fills its bands. The lowest 2 bilayers and those H are held. The top's arrangement is the lowest in DFT of several that annealing with the learned potential PET-MAD-S proposed. For this record DFT relaxed all but the 57 held atoms of the slab's 132 (Ga₄₈N₄₈H₂₄O₁₂), in a periodic cell of 11.01 by 11.01 Å at 120° (1.05 nm²) that is 32.5 Å high.", "dft": "Plane-wave PAW DFT, with a cutoff of 540 eV (around which the plane waves fade out), a 2×2 mesh of k-points shifted from Γ by 0.5 and 0.5 of a step, Gaussian smearing of 0.01 eV and a dipole correction. Each gas is one molecule in a box, at the same cutoff. Structures were converged on r²SCAN+rVV10's own forces, to 0.03 eV/Å unless a doubt says otherwise, by our optimiser, in which a learned potential only chooses the next point. Each energy is then a single point with a search for lower electronic states, magnetic ones included. The values in HSE06-D3(BJ), optB88-vdW, rev-vdW-DF2 and ωB97M-V are such single points on r²SCAN+rVV10's structures, and not those methods' own minima or saddles.", "search_for_poses": "Poses of the whole molecule were proposed by the learned potential PET-MAD-S 1.6.0 and another learned potential, from 240 starts and by brief heating. DFT relaxed 6 of the lowest. The bound state is the lowest that stayed whole, of those and of the reactions' own starts, and a lower one may exist.", "search_for_reactions": "The sorts of reaction were chosen by rule, from the molecule's groups and the face's sites. Each was searched with the potential PET-MAD (PET-MAD-S 1.6, learned from r²SCAN without spin), with D3(BJ) added, from many docked starts at a few sites of each kind and from the lowest poses, by climbing from half-made bonds and by driving them. A second search with a learned potential proposed further paths. DFT followed the likeliest paths of the likeliest sorts, going by their tops and by how firmly their products are held. A product is its own path's, and a lower one may lie at another site. A saddle has a negative curvature in DFT, and was followed down on both sides. No barrier was searched for between the gas, the bound state and a path's own start. A lower path, or another reaction altogether, may exist.", "warnings": "The optimiser's points go through the program's interface for dynamics, which can warn of a trajectory's energy whenever the search jumps to an unrelated structure. A real change of electronic state at a given structure shows against its single point, and is then listed as a doubt.", "states": "All of these are r²SCAN+rVV10's, unless a key names another method. An atom's number is its place in the cell, and a bonded neighbour is any atom within about 1.3 times the sum of the covalent radii, which at a saddle can be a mere contact. Energies count from the surface before the step, with any arriving gas far away. An imaginary wavenumber is from DFT's curvature along a direction that the optimiser's model gave, so its size is a lower limit. A slab's gap and edges are those of the whole thin slab at its k-points, surface states and underside included, so they aren't the material's own. Those points omit Γ, so they can overstate even the slab's gap, and serve only to compare states. Where a molecule has no bound empty level, its LUMO is a state of its box. The dipole is the whole cell's, and is positive where its positive end is on top. Lists of vibrations hold the other atoms still, and so can give a smaller imaginary one. Positions are those of the molecule and the atoms that hold it, with the vacuum along +z."}, "known_errors": ["This method's transition states missed our check against measurements: r²SCAN+rVV10 put 18 of 19, mostly of small molecules on silicon and metals, lower against the gas than experiments do, and was off by 0.38 eV on average (76% of their mean size, or 3.7 decades in a rate at 250 °C), and rev-vdW-DF2 by 0.30 eV (59%). A second check judged r²SCAN+rVV10's mean errors by pass marks that we fixed beforehand. Its measurements are mostly of small molecules, and its desorptions mostly of weakly bound ones, near 200 K. The 55 free-energy barriers to desorption from metals were 22% off, mostly too high, which passes, but is no better than guessing one value for all (rev-vdW-DF2 was 30% off, mostly too low, and misses). Without Au and Ag r²SCAN+rVV10's error is 32%, which would miss. The 31 on bare oxides and graphite were 18% off, which passes (rev-vdW-DF2 was 29% off, and misses). The 20 prefactors of desorption were 1.5 decades off, mostly too high, which only just passes, but is no better than guessing one value for all. The 16 free-energy barriers to a first reaction on metals were 26% off, mostly too low, which misses (rev-vdW-DF2 was 26% off, mostly too low, and misses). The 14 free-energy barriers to a layer's decomposition on metals were 51% off, mostly too high, which misses, and is no better than guessing one value for all (rev-vdW-DF2 was 50% off, and misses). The worst was four times too high, in a perfect layer that left its fragments no free site, and 3 more layers gave no value. The 10 chances that a precursor reacts at a collision were 4.2 decades off, too high in 8, which misses, and is no better than guessing one value for all (rev-vdW-DF2 was 4.0 decades off, too high in 8, and misses). About half of those references are our estimates from the dose that saturates a face, whereas the calculation is for its best site. The 12 chances that H₂ or CH₄ reacts at a collision with a metal were 1.6 decades off, too high in 12, which passes (rev-vdW-DF2 was 1.0 decades off, too high in 10, and passes). The 43 full layers' densities were 27% off, which misses. On metals the outcome was right for 42 of 43 molecules that react on heating, and 18 of 27 that leave whole, which misses. Another 5 of its slowest cases hadn't ended. No rate was checked for a precursor of Mo, Ru or Hf, on a native oxide, or for any precursor on a layer.", "In r²SCAN+rVV10, 39 bound states moved by 0.02 eV on average (1% of the binding), and by 0.2 eV at most. The tops of 34 fastest reactions moved by 0.11 eV (11% of the barrier): four were lower by 0.1 to 0.5 eV, and three were higher, the worst by 0.8 and 1.2 eV. Once a slower reaction's top fell by 0.5 eV, which made it the fastest. Both searches share their potentials and their rules for sites, so they can miss the same path.", "Outside the rates, energies are electronic ones, extrapolated to no smearing, with no zero-point, thermal or entropy terms and no spin–orbit coupling. They hold for this slab and coverage, and the slab's size wasn't varied for this case.", "The face is one ideal slab, without steps, defects or impurities other than any that its description names, and it carries one such molecule in each cell.", "These are calculated steps on ideal slabs, and no forecast of whether or where a film grows, even where the methods agree. A rule that we built on such steps called 22 of 50 published cases of selective deposition rightly (44%), where always saying “no selectivity” gets 25.", "The GaN slab isn't in its lowest form. The values here count from the slab as it was prepared, unless they say otherwise."], "doubts": ["The slab is undoped, so the field of the crystal's spontaneous polarisation isn't screened by carriers."], "binding": {"value": {"quantity": "adsorption energy, which is negative where it binds. With its sign turned it's the barrier to desorption, if none lies in the way of adsorption", "eV": {"r²SCAN+rVV10": -0.44, "HSE06-D3(BJ)": -0.47, "optB88-vdW": -0.51, "rev-vdW-DF2": -0.33, "ωB97M-V": -0.43}, "agreement": "The slab's 5 methods with dispersion agree on the sign, and span 0.18 eV, or 41% of r²SCAN+rVV10's value."}, "relaxed_poses_above_the_lowest_in_r²SCAN+rVV10_eV": "0.00, 0.00, 0.00, 0.01, 0.01, 0.50 (it reacted). These are the relaxations' own energies, before any search for a lower magnetic state.", "held_by": "1 hydrogen bond between its O and the face's H", "shortest_distances_Å": {"its O to the face's H": 2.23}, "states": {"the surface alone": {"bonded_neighbours_Å": {"H116": "O115 0.97", "H128": "O127 0.96"}, "bader_charges_e": {"H116": 0.6, "H128": 0.58}, "gap_eV": {"r²SCAN+rVV10": 3.03, "HSE06-D3(BJ)": 3.76}, "band_edges_from_the_vacuum_eV": {"r²SCAN+rVV10": {"highest_filled": -6.6, "lowest_empty": -3.56}, "HSE06-D3(BJ)": {"highest_filled": -7.2, "lowest_empty": -3.44}}, "dipole_e_Å": -1.27}, "the free molecule": {"bonded_neighbours_Å": {"Mo133": "C142 2.05, C134 2.05, C140 2.05, C138 2.05, C136 2.05, C144 2.05", "O135": "C134 1.14", "O139": "C138 1.14"}, "bader_charges_e": {"Mo133": 1.45, "O135": -1.18, "O139": -1.18}, "homo_lumo_gap_eV": {"r²SCAN+rVV10": 3.91, "HSE06-D3(BJ)": 4.64}}, "the bound molecule": {"bonded_neighbours_Å": {"H116": "O115 0.97", "H128": "O127 0.96", "Mo133": "C140 2.05, C134 2.05, C142 2.05, C144 2.05, C136 2.06, C138 2.06", "O135": "C134 1.14", "O139": "C138 1.14"}, "bader_charges_e": {"H116": 0.61, "H128": 0.59, "Mo133": 1.45, "O135": -1.19, "O139": -1.18, "sum over the atoms from the gas": -0.01}, "gap_eV": {"r²SCAN+rVV10": 3.02, "HSE06-D3(BJ)": 3.46}, "dipole_e_Å": -1.25}}, "vibrations": {"method": "r²SCAN+rVV10, harmonic, with imaginary wavenumbers written as negative", "moving_atoms": "C6MoO6", "zero_point_energy_less_the_reactants_eV": 0.01, "wavenumbers_per_cm": [2162, 2065, 2062, 2054, 2032, 2028, 621, 618, 617, 529, 527, 526, 485, 485, 484, 424, 410, 407, 391, 389, 388, 342, 341, 339, 99, 93, 91, 80, 80, 76, 64, 63, 56, 34, 32, 24, 20, 15, 11]}, "positions_Å": "O115 2.19 6.10 17.19; H116 1.44 5.66 17.62; O127 7.69 3.31 17.20; H128 6.98 2.97 17.77; Mo133 3.33 2.83 21.44; C134 4.91 3.29 20.22; O135 5.84 3.53 19.59; C136 3.03 1.09 20.39; O137 2.91 0.09 19.85; C138 1.98 3.90 20.31; O139 1.20 4.52 19.75; C140 4.62 1.81 22.67; O141 5.33 1.25 23.37; C142 3.69 4.53 22.54; O143 3.91 5.47 23.15; C144 1.79 2.32 22.71; O145 0.95 2.03 23.42"}, "reactions": [{"sort": "loss of its CO to the gas", "equation": "Mo(CO)₆ → Mo(CO)₅* + CO", "reacting_bonds": {"where_the_path's_search_began": "at an OH bonded to one Ga", "bonds_to_form": ["Mo133–O127"], "bonds_to_break": ["Mo133–C134"]}, "outcome": "One saddle was found on the path.", "values": [{"quantity": "barrier, from the bound molecule to the highest saddle", "eV": {"r²SCAN+rVV10": 1.36, "HSE06-D3(BJ)": 1.38, "optB88-vdW": 1.35, "rev-vdW-DF2": 1.44, "ωB97M-V": 1.33}, "agreement": "The slab's 5 methods with dispersion span 0.11 eV, or 8% of r²SCAN+rVV10's value."}, {"quantity": "energy of the highest saddle, from the reactants apart", "eV": {"r²SCAN+rVV10": 0.92, "HSE06-D3(BJ)": 0.91, "optB88-vdW": 0.84, "rev-vdW-DF2": 1.11, "ωB97M-V": 0.89}, "agreement": "The slab's 5 methods with dispersion agree on the sign, and span 0.27 eV, or 29% of r²SCAN+rVV10's value."}, {"quantity": "reaction energy with all the products on the surface, from the reactants apart", "eV": {"r²SCAN+rVV10": 0.31, "HSE06-D3(BJ)": 0.25, "optB88-vdW": 0.22, "rev-vdW-DF2": 0.53, "ωB97M-V": 0.2}, "agreement": "The slab's 5 methods with dispersion agree on the sign, and span 0.33 eV, or 106% of r²SCAN+rVV10's value."}, {"quantity": "reaction energy with the by-product in the gas, from the reactants apart"}, {"quantity": "desorption energy of the by-product, which includes the surface's relaxation afterwards, with no barrier searched for"}], "notes": ["Where two minima follow each other on the path, the saddle between them wasn't located. They can differ in conformation or in bonding."], "states": [{"state": "the path's start", "is": "a minimum", "energy_eV": -0.43, "lengths_Å": {"Mo133–O127": 4.31, "Mo133–C134": 2.06}, "bonded_neighbours_Å": {"O127": "H128 0.97, Ga94 1.84", "Mo133": "C144 2.05, C142 2.05, C140 2.05, C134 2.06, C138 2.06, C136 2.06", "C134": "O135 1.14, Mo133 2.06"}, "bader_charges_e": {"O127": -1.25, "Mo133": 1.45, "C134": 0.93, "sum over the atoms from the gas": -0.01}, "gap_eV": {"r²SCAN+rVV10": 3.03, "HSE06-D3(BJ)": 3.53}, "dipole_e_Å": -1.22}, {"state": "intermediate 1", "is": "a minimum", "energy_eV": -0.39, "lengths_Å": {"Mo133–O127": 4.5, "Mo133–C134": 2.06}}, {"state": "the saddle", "is": "a saddle", "energy_eV": 0.92, "lengths_Å": {"Mo133–O127": 3.08, "Mo133–C134": 2.98}, "angles_deg": {"C134–Mo133–O127": 58}, "imaginary_wavenumber_per_cm": 81, "bonded_neighbours_Å": {"O127": "H128 0.97, Ga94 1.86", "Mo133": "C140 1.93, C144 2.04, C142 2.05, C136 2.05, C138 2.06", "C134": "O135 1.13"}, "bader_charges_e": {"O127": -1.28, "Mo133": 1.4, "C134": 1.15}, "gap_eV": {"r²SCAN+rVV10": 2.12, "HSE06-D3(BJ)": 2.57}, "dipole_e_Å": -1.7}, {"state": "the path's end", "is": "a minimum", "energy_eV": 0.31, "lengths_Å": {"Mo133–O127": 2.39, "Mo133–C134": 5.09}, "bonded_neighbours_Å": {"O127": "H128 0.98, Ga94 1.86, Mo133 2.39", "Mo133": "C140 1.95, C144 2.03, C136 2.04, C142 2.04, C138 2.06, O127 2.39", "C134": "O135 1.12"}, "bader_charges_e": {"O127": -1.28, "Mo133": 1.46, "C134": 1.2}, "gap_eV": {"r²SCAN+rVV10": 1.53, "HSE06-D3(BJ)": 2.01}, "dipole_e_Å": -1.93}, {"state": "the surface after the step", "is": "a minimum", "lengths_Å": {"Mo133–O127": 2.39}, "bonded_neighbours_Å": {"O127": "H128 0.97, Ga94 1.86, Mo133 2.39", "Mo133": "C140 1.95, C144 2.03, C142 2.04, C136 2.04, C138 2.06, O127 2.39"}, "bader_charges_e": {"O127": -1.28, "Mo133": 1.46}, "gap_eV": {"r²SCAN+rVV10": 1.5, "HSE06-D3(BJ)": 1.97}, "band_edges_from_the_vacuum_eV": {"r²SCAN+rVV10": {"highest_filled": -6.28, "lowest_empty": -4.79}, "HSE06-D3(BJ)": {"highest_filled": -6.65, "lowest_empty": -4.68}}, "dipole_e_Å": -1.98}, {"state": "the leaving gas", "is": "a molecule of CO", "bonded_neighbours_Å": {"C134": "O135 1.13"}, "bader_charges_e": {"C134": 1.21}, "homo_lumo_gap_eV": {"r²SCAN+rVV10": 7.82, "HSE06-D3(BJ)": 9.19}}], "vibrations_at_its_top": {"method": "r²SCAN+rVV10, harmonic, with imaginary wavenumbers written as negative", "moving_atoms": "C6MoO6", "zero_point_energy_less_the_reactants_eV": -0.02, "wavenumbers_per_cm": [2152, 2120, 2049, 2011, 2008, 2000, 641, 608, 606, 565, 550, 539, 504, 485, 418, 407, 394, 386, 383, 366, 343, 260, 210, 132, 120, 106, 103, 89, 86, 80, 71, 61, 54, 50, 36, 29, 27, 11, -74]}, "positions_Å": {"the saddle": "Ga94 7.36 3.17 15.42; O127 7.57 3.26 17.26; H128 6.90 2.71 17.70; Mo133 8.13 3.62 20.27; C134 6.26 1.55 19.24; O135 5.69 0.71 19.73; C136 8.57 5.53 19.68; O137 8.92 6.62 19.59; C138 6.20 4.20 20.68; O139 5.15 4.57 20.95; C140 8.65 4.33 21.99; O141 8.96 4.75 23.01; C142 8.00 1.88 21.33; O143 8.02 0.99 22.05; C144 10.10 3.17 19.97; O145 11.23 2.98 19.92", "the surface after the step": "Ga94 7.33 3.16 15.42; O127 7.14 3.08 17.27; H128 6.30 2.61 17.41; Mo133 7.52 3.27 19.62; C136 8.08 5.23 19.77; O137 8.43 6.30 20.01; C138 5.53 3.75 19.82; O139 4.44 3.99 20.08; C140 7.57 3.28 21.57; O141 7.60 3.28 22.72; C142 7.03 1.29 19.78; O143 6.75 0.19 19.98; C144 9.50 2.84 19.80; O145 10.60 2.66 20.08"}}], "rates": {"about": "Rates are by transition-state theory, from each named method's energies on r²SCAN+rVV10's structures, with a value for each temperature. The spread is the range of the methods' logarithms. rev-vdW-DF2 and optB88-vdW are close kin, so their agreement shows little. Gases are ideal, with their translation, rigid rotation, symmetry number and spin. Calculated vibrations are r²SCAN+rVV10's harmonic ones, of the whole molecule and of the surface's light atoms that it engages. A small imaginary one counts as real, and any under 50 cm⁻¹ is raised to that. Every site is taken to cover 0.2 nm², to match the calculated one, to ignore its neighbours and to trap each molecule that strikes it while it's empty. Desorption follows from that by detailed balance. “At once” marks a constant over kT/h, about 10¹³ s⁻¹, where this theory fails and no spread is given. A reaction's rate is how fast an unreacted site is converted for good, if that were its only reaction. A product can fall back until its by-product leaves, or until a further step uses it up, which is assumed to take a second. Only the time that a site spends unreacted is counted, so a rate can exceed that step's. The rate includes the wait for a molecule, so it can't exceed the collisions, and methods that all reach that limit may still differ on the barrier. Tunnelling, other conformers and a weakly bound molecule's free gliding are left out, so the spread isn't the whole error. These are single steps on an ideal face, and not rates of growth.", "celsius": [150, 250, 350, 450], "gas_pressure_Pa": 10, "log10_collisions_with_a_site_per_second": [4.2, 4.2, 4.1, 4.1], "the_whole_molecule": {"vibrations": "calculated", "entropy_of_adsorption_J_per_mol_K_at_250_C_and_1_bar": -166, "desorption": {"log10_rate_constant_per_second": {"r²SCAN+rVV10": [12.7, "at once", "at once", "at once"], "rev-vdW-DF2": ["at once", "at once", "at once", "at once"], "optB88-vdW": [11.8, 12.7, "at once", "at once"], "HSE06-D3(BJ)": [12.3, "at once", "at once", "at once"], "ωB97M-V": [12.8, "at once", "at once", "at once"]}}, "log10_share_of_sites_taken_if_it_did_not_react": {"r²SCAN+rVV10": [-8.5, -9.3, -9.8, -10.2], "rev-vdW-DF2": [-9.8, -10.3, -10.7, -10.9], "optB88-vdW": [-7.6, -8.6, -9.2, -9.7], "HSE06-D3(BJ)": [-8.1, -9.0, -9.6, -10.0], "ωB97M-V": [-8.6, -9.4, -9.9, -10.2], "spread": [2.2, 1.7, 1.5, 1.2]}}, "reactions": [{"equation": "Mo(CO)₆ → Mo(CO)₅* + CO", "vibrations": "calculated", "over_its_transition_state_from_the_bound_molecule": {"log10_prefactor_per_second_at_250_C": 12.7, "arrhenius_activation_energy_eV_at_250_C": {"r²SCAN+rVV10": 1.35, "rev-vdW-DF2": 1.43, "optB88-vdW": 1.34, "HSE06-D3(BJ)": 1.36, "ωB97M-V": 1.31}, "log10_rate_constant_per_second": {"r²SCAN+rVV10": [-3.3, -0.3, 1.8, 3.3], "rev-vdW-DF2": [-4.3, -1.0, 1.2, 2.8], "optB88-vdW": [-3.2, -0.2, 1.9, 3.4], "HSE06-D3(BJ)": [-3.5, -0.4, 1.7, 3.2], "ωB97M-V": [-2.9, 0.1, 2.1, 3.6], "spread": [1.4, 1.1, 0.9, 0.8]}}, "log10_reverse_rate_constant_per_second": {"r²SCAN+rVV10": [4.4, 5.8, 6.8, 7.4], "rev-vdW-DF2": [4.8, 6.1, 7.0, 7.7], "optB88-vdW": [4.3, 5.7, 6.7, 7.4], "HSE06-D3(BJ)": [3.8, 5.3, 6.3, 7.1], "ωB97M-V": [3.4, 5.0, 6.1, 6.9], "spread": [1.4, 1.1, 0.9, 0.8]}, "desorption_of_its_by_product": {"log10_prefactor_per_second_at_250_C": 13.8, "arrhenius_activation_energy_eV_at_250_C": {"r²SCAN+rVV10": 0.1, "optB88-vdW": 0.15, "HSE06-D3(BJ)": 0.11, "ωB97M-V": 0.1}, "log10_rate_constant_per_second": {"r²SCAN+rVV10": [12.6, 12.9, 13.0, 13.1], "rev-vdW-DF2": [12.9, "at once", "at once", "at once"], "optB88-vdW": [12.0, 12.4, 12.6, 12.8], "HSE06-D3(BJ)": [12.5, 12.7, 12.9, 13.0], "ωB97M-V": [12.6, 12.9, 13.0, 13.1], "spread": [0.9, null, null, null]}}, "log10_chance_that_a_colliding_molecule_reacts_before_it_leaves": {"r²SCAN+rVV10": [-16.0, -13.7, -12.1, -11.0], "rev-vdW-DF2": [-18.3, -15.5, -13.6, -12.3], "optB88-vdW": [-15.0, -12.9, -11.5, -10.4], "HSE06-D3(BJ)": [-15.9, -13.6, -12.0, -10.9], "ωB97M-V": [-15.7, -13.5, -11.9, -10.8], "spread": [3.3, 2.6, 2.1, 1.9]}, "log10_rate_per_site_per_second": {"r²SCAN+rVV10": [-11.8, -9.6, -8.0, -6.9], "rev-vdW-DF2": [-14.1, -11.4, -9.5, -8.2], "optB88-vdW": [-10.8, -8.8, -7.4, -6.3], "HSE06-D3(BJ)": [-11.7, -9.5, -7.9, -6.8], "ωB97M-V": [-11.5, -9.3, -7.8, -6.7], "spread": [3.3, 2.6, 2.1, 1.9]}}]}, "run_times": ["placing of the adsorbate's starts, by geometry alone: 4 s on 4 vCPUs (AMD EPYC).", "relaxations with a learned potential, and not DFT, 2 runs (145 atoms): 4 to 63 s each on one shared H100.", "anneals by molecular dynamics, and relaxations with a learned potential, and not DFT, 3 runs (143 to 145 atoms): 37 to 59 s each on one shared H100.", "search for poses with the learned potential PET-MAD-S 1.6.0 and D3 (145 atoms): 1,500 s on 16 vCPUs (Intel Xeon).", "r²SCAN+rVV10 relaxation, with the learned potential PET-MAD choosing the steps, 13 runs (132 to 145 atoms): 92 to 578 s each on 16 vCPUs (AMD EPYC, Intel Xeon).", "r²SCAN+rVV10 single point, with a search for lower electronic states, 13 runs (132 to 145 atoms): 129 to 704 s each on 16 vCPUs (AMD EPYC, Intel Xeon).", "r²SCAN+rVV10 relaxation of a molecule in the DFT code, with the learned potential PET-MAD choosing the steps, 3 runs (2 to 13 atoms): 25 to 85 s each on 8 vCPUs (AMD EPYC, Intel Xeon).", "r²SCAN+rVV10 single point of a molecule in the DFT code, with a search for lower electronic states, 3 runs (2 to 13 atoms): 21 to 52 s each on 8 vCPUs (AMD EPYC, Intel Xeon).", "search for the step's paths with the learned potential PET-MAD and D3(BJ) (145 atoms): 4,612 s on 16 vCPUs (Intel Xeon).", "first guesses at the step's saddles with the learned potential PET-MAD and D3(BJ) (145 atoms): 502 s on 16 vCPUs (Intel Xeon).", "searches for saddles and their ends with a learned potential, and not DFT, 3 runs (145 atoms): 67 to 461 s each on one shared H100.", "turning groups about their bonds, with no energies: 5 s on 4 vCPUs (Intel Xeon).", "checks of the proposed structures with the learned potential PET-MAD and D3(BJ) (145 atoms): 284 s on 8 vCPUs (AMD EPYC).", "r²SCAN+rVV10 search for saddles and their ends in the DFT code, with the learned potential PET-MAD choosing the steps, 2 runs (145 atoms): 3,510 to 6,979 s each on 32 vCPUs (AMD EPYC).", "rev-vdW-DF2 single point of a molecule in the DFT code, with a search for lower electronic states, 3 runs (2 to 13 atoms): 21 to 34 s each on 8 vCPUs (AMD EPYC, Intel Xeon).", "optB88-vdW single point of a molecule in the DFT code, with a search for lower electronic states, 3 runs (2 to 13 atoms): 15 to 25 s each on 8 vCPUs (AMD EPYC, Intel Xeon).", "HSE06-D3(BJ) single point of a molecule in the DFT code, with a search for lower electronic states (13 atoms): 9 s on one H200.", "ωB97M-V single point of a molecule in the DFT code, with a search for lower electronic states (13 atoms): 17 s on one H200.", "HSE06-D3(BJ) single point of a molecule in the DFT code, with a search for lower electronic states, 2 runs (2 atoms): 20 to 36 s each on 8 vCPUs (Intel Xeon).", "ωB97M-V single point of a molecule in the DFT code, with a search for lower electronic states, 2 runs (2 atoms): 35 to 51 s each on 8 vCPUs (AMD EPYC, Intel Xeon).", "rev-vdW-DF2 single point, with a search for lower electronic states, 4 runs (132 to 145 atoms): 144 to 600 s each on 16 vCPUs (AMD EPYC, Intel Xeon).", "optB88-vdW single point, with a search for lower electronic states, 4 runs (132 to 145 atoms): 126 to 517 s each on 16 vCPUs (AMD EPYC, Intel Xeon).", "HSE06-D3(BJ) single point, with a search for lower electronic states, 4 runs (132 to 145 atoms): 953 to 2,560 s each on 16 vCPUs (AMD EPYC, Intel Xeon).", "a run of the DFT code that needed more memory, 5 runs (132 to 145 atoms): 1,968 to 3,776 s each on 16 vCPUs (AMD EPYC, Intel Xeon).", "ωB97M-V single point, with a search for lower electronic states, 4 runs (132 to 145 atoms): 1,571 to 5,555 s each on 32 vCPUs (AMD EPYC, Intel Xeon).", "rev-vdW-DF2 single points on 4 structures in the DFT code, with a search for lower electronic states (145 atoms): 1,264 s on 16 vCPUs (AMD EPYC).", "optB88-vdW single points on 4 structures in the DFT code, with a search for lower electronic states (145 atoms): 1,745 s on 16 vCPUs (Intel Xeon).", "HSE06-D3(BJ) single points on 4 structures in the DFT code, with a search for lower electronic states (145 atoms): 11,512 s on 16 vCPUs (Intel Xeon).", "ωB97M-V single points on 4 structures in the DFT code, with a search for lower electronic states (145 atoms): 9,832 s on 32 vCPUs (AMD EPYC).", "search for the lowest product with the learned potential PET-MAD and D3(BJ) (145 atoms): 605 s on 16 vCPUs (Intel Xeon).", "r²SCAN+rVV10 search near a path's top in the DFT code, with the learned potential PET-MAD choosing the steps (145 atoms): 724 s on 16 vCPUs (AMD EPYC).", "r²SCAN+rVV10 force constants by finite differences in the DFT code, 6 runs (132 to 145 atoms): 687 to 3,930 s each on 16 vCPUs (AMD EPYC, Intel Xeon).", "r²SCAN+rVV10 force constants by finite differences in the DFT code, 2 runs (2 to 13 atoms): 91 to 432 s each on 8 vCPUs (AMD EPYC, Intel Xeon)."]}